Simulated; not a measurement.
{"formula": "PuP4O12", "space_group": "C2/m", "property": "relaxed structure and formation energy", "method": {"name": "r²SCAN+U (U = 1 eV on Pu)", "program": "dft", "known_error": "On 18 oxides and halides of Np and Pu in our tests, each left out of the fit of its elements' energies, it missed measured formation enthalpies by 0.04 eV per atom on average, but, partly against estimated enthalpies, it put some halides 0.05 to 0.27 too low."}, "notes": ["A learned potential took the relaxation's first steps, and DFT finished it. No distortion of lower symmetry was looked for, except any that an order of spins or orbitals brings, so the crystal may be unstable against one.", "The values with spin–orbit coupling rest on a further run, with no atom moved and the spins started along c. All the others leave it out.", "The hull is built from a list of measured and predicted phases of these elements, in the same method. Most of those were relaxed by a learned potential and then loosely by DFT, which in a few left the potential's cell as it was.", "The energies of the metals with a U, and of O₂, F₂ and Cl₂, each have a shift that is fitted to measured formation enthalpies.", "The density takes Pu's mass number as 244.", "A label such as P1 counts that element's sites, in the structure's order.", "The formation energy is relative to Pu's fitted energy, black P (measured enthalpies usually start from red P or else from white P, which lies higher) and O₂'s fitted energy.", "Our list of phases has no other structure of this formula, so none was compared.", "The moments on plutonium are the spins alone, without the orbital moment, which opposes the spin and is usually as large or larger. The real moments on plutonium, and their order, may be quite different, or they may vanish.", "Plutonium has no stable isotope, so this crystal is radioactive.", "The formation energy isn't corrected for spin–orbit coupling.", "In our tests on NpO₂ and PuO₂, the gap in r²SCAN+U was 0.9 to 1.4 eV too narrow (against the measured gaps in McCleskey et al., J. Appl. Phys. 113, 013515, 2013).", "r²SCAN+U can choose the wrong magnetic order, or give one to a crystal that really has none."], "caution": "Some of these results are doubtful; see the notes after them.", "structure": {"cell": {"a": 11.759, "b": 12.848, "c": 8.288, "beta": 134.4}, "sites": [["Pu", "4g", 0, 0.2165, 0], ["P", "8j", 0.1178, 0.3868, 0.4689], ["P", "8j", 0.1427, 0.1164, 0.7536], ["O", "4h", 0, 0.1532, 0.5], ["O", "4h", 0, 0.3874, 0.5], ["O", "4i", 0.173, 0, 0.7232], ["O", "4i", 0.4111, 0, 0.6353], ["O", "8j", 0.0613, 0.3095, 0.2936], ["O", "8j", 0.0943, 0.1166, 0.8778], ["O", "8j", 0.2156, 0.1208, 0.3071], ["O", "8j", 0.2164, 0.3209, 0.1539]], "relaxed_in": "r²SCAN+U (U = 1 eV on Pu)", "before_relaxation": {"source": "a guess, made by putting other elements into another crystal's structure, and relaxing or resizing it with learned potentials", "space_group": "C2/m", "cell": {"a": 11.792, "b": 13.062, "c": 8.332, "beta": 134.29}, "sites": [["Pu", "4g", 0, 0.2222, 0], ["P", "8j", 0.1189, 0.3865, 0.4722], ["P", "8j", 0.1414, 0.116, 0.7551], ["O", "4h", 0, 0.1465, 0.5], ["O", "4h", 0, 0.3866, 0.5], ["O", "4i", 0.1752, 0, 0.7397], ["O", "4i", 0.4018, 0, 0.617], ["O", "8j", 0.0583, 0.3155, 0.2885], ["O", "8j", 0.0899, 0.1224, 0.8738], ["O", "8j", 0.217, 0.1277, 0.3063], ["O", "8j", 0.2195, 0.3232, 0.1584]]}}, "values": {"formation_energy_eV_per_atom": -2.632, "energy_above_hull_meV_per_atom": 0, "band_gap_eV": 1.99, "gap_is_direct": false, "least_direct_gap_eV": 2.01, "density_g_per_cm3": 4.16, "volume_Å3_per_atom": 13.16, "magnetic_order": "ferromagnetic", "kind_of_order_is_decided_in_this_method": false, "net_moment_μB_per_formula_unit": 4.0, "band_gap_with_spin_orbit_eV": 2.13, "dimensions_of_bonding": 3, "is_polar": false, "nearest_neighbours_Å": {"P–O": 1.48, "Pu–O": 2.32}, "neighbours": {"Pu": "8 O (4 at 2.32, 2 at 2.33 and 2 at 2.34 Å) [PuO₈ square antiprism]", "P1 and P2": "4 O at 1.48 to 1.60 Å", "O1, O3 and O4": "2 P at 1.59 to 1.60 Å (130 to 145° apart)", "O2": "2 P at 1.58 Å (179° apart)", "O5, O6, O7 and O8": "1 P at 1.48 to 1.49 Å and 1 Pu at 2.32 to 2.34 Å"}, "lowest_mixture_of_other_formulas": [{"formula": "PuP5O14", "space_group": "P1", "share_of_atoms": 0.784, "formation_energy_eV_per_atom": -2.581, "structure_is_by_analogy": true}, {"formula": "PuP2O7", "space_group": "P2_12_12_1", "share_of_atoms": 0.196, "formation_energy_eV_per_atom": -2.826, "structure_is_by_analogy": true}, {"formula": "O2", "share_of_atoms": 0.02}], "energy_above_that_mixture_meV_per_atom": -54}, "notes_on_the_results": {"notes": ["The lowest orders that were compared lie within 1 meV per magnetic atom of each other, so in this method the crystal would order only below about 10 K, if at all, unless other pairs of spins couple more strongly.", "Through its 8 O, Pu shares corners with 8 P. Through its 4 O, each P shares corners with 2 Pu and 2 P (P–O–P 130 to 179°).", "The relaxed crystal is itself among the listed phases, one built by analogy with a form of UP₄O₁₂.", "The magnetic order is undecided, since the lowest states are too close to rank with confidence.", "An order of the f orbitals shifts atoms by up to 0.09 Å, which is averaged out in the structure that is given.", "Occupations of the f shells' natural orbitals, out of 1 for each spin, with U = 1 eV on Pu: Pu, majority 0.99 × 4, 0.11, 0.09, 0.07 and minority 0.09, 0.07, 0.06, 0.05 × 2, 0.04, 0.03. These 5f orbitals are found without spin–orbit coupling, which would mix them, so the real states are combinations of them.", "The electrons with a U may settle in several states, and this is the lowest that a search found in this cell. The orbitals with a U have less symmetry than the starting structure, and the atoms were free to follow.", "The band gap is indirect, from a point near k = (0.44, 0, −0.67) to the zone-boundary point k = (0, 1, 0). Both edges of the gap belong to the majority spin. The least direct gap within one spin lies at a point near k = (0.48, 0, −0.69). Here k is in the reciprocal axes of the conventional cell."]}, "run_times": {"relaxation_and_ground_state": ["The learned potential PET-OMat, first guess at the structure, which DFT may not use (34 atoms): 10 s on 4 vCPUs (AMD EPYC).", "r²SCAN+U single point, 20 runs (spin-polarised): from 18 s (34 atoms, 24 k-points, light settings) to 89 s (68 atoms, 12 k-points, light settings) on 16 vCPUs, summing to 18 min.", "r²SCAN+U search for the lowest filling of the orbitals, 3 runs (34 atoms, 8 k-points, spin-polarised, light settings): 94 s to 10 min each on 4 vCPUs (Intel Xeon), summing to 17 min.", "r²SCAN+U relaxation, 6 runs (spin-polarised): from 2.4 min (34 atoms, 3×3×3 k-mesh, 2 steps) to 35 min (34 atoms, 3×3×3 k-mesh, 21 steps) on 16 vCPUs (Intel Xeon), summing to 1.8 h.", "r²SCAN+U relaxation, with its SCF unconverged (34 atoms, 3×3×3 k-mesh, spin-polarised, 17 steps): 19 min on 16 vCPUs (Intel Xeon).", "r²SCAN+U single point with band energies, 4 runs (34 atoms, spin-polarised): from 58 s (16 k-points, bands at 18 k-points) to 4.3 min (120 k-points, bands at 75 k-points) on 16 vCPUs, summing to 12 min.", "r²SCAN+U+SOC single point with band energies (34 atoms, 16 k-points, bands at 18 k-points): 9.9 min on 16 vCPUs (Intel Xeon).", "r²SCAN+U+SOC single point with band energies (34 atoms, 16 k-points, with a search for the band edges over many further k-points): 20 min on 32 vCPUs (AMD EPYC).", "Together these used 56 vCPU-hours."]}}